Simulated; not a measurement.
{"formula": "MgMoO4", "space_group": "C2/m", "property": "relaxed structure and ground state", "method": {"name": "LDA", "program": "dft", "in_general": "The crystal is relaxed with density functional theory in a plane-wave PAW code, using LDA, the local density approximation, with spin. DFT starts from a learned potential's guess (PET-MAD or PET-OMat) where that lies near the starting structure, and from the starting structure too where the guess goes far. A few collinear magnetic orders are tried wherever a moment survives, and the relaxation keeps the starting symmetry unless such an order lowers it. All this is at 0 K, for perfectly ordered crystals, without zero-point energy, spin–orbit coupling, a Hubbard U or long-range dispersion forces.", "caveats": ["Its PAW files were made for PBE, and in tests two programs' LDA formation energies typically differed by 0.01 eV per atom, and by 0.02 in oxides."]}, "values": {"volume_Å3_per_atom": 12.87, "density_g_per_cm3": 3.96, "formation_energy_eV_per_atom": -2.565, "band_gap_eV": 3.67, "least_direct_gap_eV": 3.71, "magnetic_order": "none"}, "structure": {"cell": {"a": 10.164, "b": 9.137, "c": 6.983, "beta": 107.71}, "sites": [["Mg", "4g", 0, 0.1786, 0], ["Mg", "4i", 0.2007, 0, 0.3569], ["Mo", "4h", 0, 0.2474, 0.5], ["Mo", "4i", 0.268, 0, 0.9043], ["O", "4i", 0.1397, 0, 0.0395], ["O", "4i", 0.1952, 0, 0.6419], ["O", "8j", 0.0417, 0.152, 0.3013], ["O", "8j", 0.1345, 0.3427, 0.0274], ["O", "8j", 0.143, 0.3554, 0.6105]], "relaxed_in": "LDA", "starting_structure": "a measured one from the Crystallography Open Database", "before_relaxation": {"space_group": "C2/m", "cell": {"a": 10.157, "b": 9.246, "c": 7.03, "beta": 105.9}, "sites": [["Mg", "4g", 0, 0.1766, 0], ["Mg", "4i", 0.1986, 0, 0.3593], ["Mo", "4h", 0, 0.2534, 0.5], ["Mo", "4i", 0.2712, 0, 0.9047], ["O", "4i", 0.1393, 0, 0.0383], ["O", "4i", 0.2003, 0, 0.6318], ["O", "8j", 0.0387, 0.1513, 0.3036], ["O", "8j", 0.1309, 0.3482, 0.0225], ["O", "8j", 0.1342, 0.3573, 0.6113]]}}, "measured": ["Measured at 293 K: a = 10.157 Å, b = 9.246 Å, c = 7.030 Å and β = 105.90° (Gemmi et al., Journal of Applied Crystallography, 2015; COD 2300504). The relaxed volume is 2.7% smaller. In the measured cell, the relaxed fractional coordinates put every atom within 0.10 Å of its measured place."], "notes_on_the_results": {"notes": ["Relaxed MgMoO₄: space group C2/m, 24 atoms in the primitive cell, 12.87 Å³ per atom, 3.96 g/cm³", "Neighbours: Mg1 and Mg2 have 6 O at 2.00 to 2.13 Å [MgO₆ octahedron, angles 80 to 99°]. Mo1 and Mo2 have 4 O at 1.73 to 1.83 Å [MoO₄ tetrahedron, angles 105 to 122°]. O1 has 1 Mo at 1.83 Å and 3 Mg (1 at 2.11 and 2 at 2.13 Å). O2, O4 and O5 have 1 Mo at 1.73 to 1.75 Å and 1 Mg at 2.00 to 2.02 Å. O3 has 1 Mo at 1.79 Å and 2 Mg at 2.03 and 2.08 Å. The shortest Mg–Mg distance is 3.15 Å, Mg–Mo 3.39 Å and Mo–Mo 3.98 Å.", "Formation energy: −2.565 eV per atom, from hcp Mg (space group P6_3/mmc), bcc Mo (space group Im-3m) and O₂ molecules.", "Magnetism: no moments survive from a start with parallel spins.", "Band gap (LDA): 3.67 eV, indirect, from the zone-boundary point k = (1, 0, 0) to Γ. The least direct gap is 3.71 eV, at Γ. Here k is in the reciprocal axes of the conventional cell."]}, "run_times": {"this_calculation": ["LDA single point (24 atoms, 36 k-points, spin-polarised): 11 s on 4 vCPUs (AMD EPYC).", "LDA single point (24 atoms, 147 k-points): 6 s on 16 vCPUs (AMD EPYC).", "LDA relaxation (24 atoms, 36 k-points, 6 steps): 9 s on 16 vCPUs (AMD EPYC).", "LDA single point with band energies (24 atoms, 36 k-points, bands at 79 k-points): 8 s on 16 vCPUs (AMD EPYC).", "LDA single point with band energies (24 atoms, 36 k-points, bands at 16 k-points): 15 s on 4 vCPUs (AMD EPYC).", "Together these used 7.9 vCPU-minutes."]}}